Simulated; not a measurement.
{"material": "amorphous Si₀.₈Hf₀.₂O₂ on InGaAs₂", "family": "amorphous insulators on silicon, germanium and other cubic channels", "design": {"channel": "InGaAs2", "host": "Si", "guest": "Hf", "share": 0.2, "nitrogen": 0}, "what": "one periodic stack of amorphous Si₀.₈Hf₀.₂O₂ and InGaAs₂(001), with two interfaces", "formula": "Ga24Hf10In24As40O112Si40", "method": "A stack is periodic, with two abrupt interfaces on InGaAs₂(001), and has no native oxide, interlayer, hydrogen or fixed charge. Both of the channel's faces end in Ga and In. The insulator has just enough extra anions to take the electrons of the faces' cut bonds. The channel is an unstrained, ordered cell of eight atoms, and not a random alloy. The insulator was melted and quenched between the faces by the learned potential PET-MAD, with every mass set to 25 u, under restraints that keep the channel whole, its back bonds free of anions, the anions apart and the film unpolarised. Then r²SCAN relaxed it for up to about eight steps at one k-point, with the channel's inner planes held, and lined up the two sides by the potentials at their atoms. The insulator's edges are medians over 6 cells of the glass alone, which PET-MAD quenched and r²SCAN relaxed. They are from PBE0 with 1/ε∞ of exact exchange, in one snapshot of PET-MAD's zero-point and 300 K vibrations. The channel's edges are HSE06's at r²SCAN's lattice, with the valence edge raised as spin–orbit coupling raises r²SCAN's. The code is our DFT code, but for the channel's lattice and spin–orbit shift and the glass's ε∞, which are VASP's.", "check_against_measurements": {"summary": "This method failed its check, against internal photoemission from one group on 12 channels and photoemission from seven groups on silicon. Between channels, a change in the insulator's conduction edge over the channel's valence edge was 0.68 eV off (root mean square), where 0.5 was allowed and predicting no change gives 0.70. A change of insulator was 0.69 eV off for electrons, against 0.64, and 0.87 for holes, against 0.92. Without silica, both were about twice as far off as predicting no change. Against internal photoemission, the conduction edges of insulators other than silica lay 0.5 eV too low on silicon, on average, and 0.5 eV too high on germanium. Barriers for holes were 0.7 eV too high on average, and Al₂O₃'s and HfO₂'s on silicon 0.9 to 2.3 eV too high. Nine of the alloy channels weren't compared, SiGe among them. The channel's gap, which the barrier for electrons subtracts, is unchecked, as are the density, the permittivity and the bonds.", "properties": {}}, "caveats": ["The potential feels no long-range field, and it sets where the ions near the interface end up, and so the interface's dipole. Melting eight pairs again in r²SCAN moved their mean barriers by up to 0.7 eV, and the standard errors leave that out.", "A stack has a gap if r²SCAN gives it over 0.3 eV at its one k-point. The others are averaged in, and the mean is unsound if they are the majority.", "By our own rule, a cell is partly crystallised if its cations' strongest Bragg peak is over half a perfect crystal's. Glassy ones have 0.15 to 0.4 of it, and some lie between.", "The hybrid's gaps of these glasses can miss those of real films by about 2 eV either way. Silica's is 9.9 eV against a measured 8.9 (Afanas'ev and Stesmans, 2000)."], "this_stack": {"electron_barrier_ev": 5.003, "hole_barrier_ev": 3.432, "r2scan_gap_at_one_k_point_ev": 1.136}, "mean_of_all_stacks": {"electron_barrier_ev": 4.551, "hole_barrier_ev": 3.884, "percent_with_a_gap": 90.0}, "partly_crystallised": false, "strongest_bragg_peak_of_the_cations": 0.171, "mean_atom_of_the_channel_faces": {"bonds_to_insulator_anions": 1.938, "bonds_to_insulator_cations": 0.125, "bonds_along_the_face": 0.0, "share_with_under_four_bonds": 0.062}, "largest_force_left_ev_angstrom": 0.141, "quench_ps": 13.8, "structure_from_learned_potential": {"lattice_angstrom": [[11.782, 0.0, 0.0], [0.0, 11.782, 0.0], [0.0, 0.0, 33.714]], "sites_fractional": [["Ga", 0.9991, 0.0149, 0.4225], ["In", 0.2209, 0.2306, 0.444], ["Ga", 0.991, 0.4709, 0.4295], ["In", 0.2743, 0.7913, 0.441], ["Ga", 0.4746, 0.9928, 0.4409], ["In", 0.753, 0.2562, 0.4342], ["Ga", 0.5207, 0.5156, 0.4423], ["In", 0.7418, 0.7576, 0.451], ["As", 0.1217, 0.3619, 0.3899], ["As", 0.3758, 0.1299, 0.3965], ["As", 0.1234, 0.875, 0.3909], ["As", 0.3862, 0.6306, 0.4], ["As", 0.6153, 0.3825, 0.3944], ["As", 0.8778, 0.1367, 0.3853], ["As", 0.6123, 0.8733, 0.3992], ["As", 0.8821, 0.6309, 0.3996], ["Ga", 0.0021, 0.2518, 0.3456], ["In", 0.2559, 0.0058, 0.3488], ["Ga", 0.9984, 0.7472, 0.3512], ["In", 0.2556, 0.5036, 0.3514], ["Ga", 0.496, 0.2519, 0.3519], ["In", 0.7435, 0.993, 0.3502], ["Ga", 0.5016, 0.7502, 0.3523], ["In", 0.7545, 0.5052, 0.3512], ["As", 0.1151, 0.125, 0.3058], ["As", 0.385, 0.375, 0.3058], ["As", 0.1151, 0.625, 0.3058], ["As", 0.385, 0.875, 0.3058], ["As", 0.6151, 0.125, 0.3058], ["As", 0.885, 0.375, 0.3058], ["As", 0.6151, 0.625, 0.3058], ["As", 0.885, 0.875, 0.3058], ["Ga", 0.0, 0.0, 0.2621], ["In", 0.25, 0.25, 0.2621], ["Ga", 0.0, 0.5, 0.2621], ["In", 0.25, 0.75, 0.2621], ["Ga", 0.5, 0.0, 0.2621], ["In", 0.75, 0.25, 0.2621], ["Ga", 0.5, 0.5, 0.2621], ["In", 0.75, 0.75, 0.2621], ["As", 0.1151, 0.375, 0.2184], ["As", 0.385, 0.125, 0.2184], ["As", 0.1151, 0.875, 0.2184], ["As", 0.385, 0.625, 0.2184], ["As", 0.6151, 0.375, 0.2184], ["As", 0.885, 0.125, 0.2184], ["As", 0.6151, 0.875, 0.2184], ["As", 0.885, 0.625, 0.2184], ["Ga", 0.0, 0.25, 0.1747], ["In", 0.25, 0.0, 0.1747], ["Ga", 0.0, 0.75, 0.1747], ["In", 0.25, 0.5, 0.1747], ["Ga", 0.5, 0.25, 0.1747], ["In", 0.75, 0.0, 0.1747], ["Ga", 0.5, 0.75, 0.1747], ["In", 0.75, 0.5, 0.1747], ["As", 0.1151, 0.125, 0.131], ["As", 0.385, 0.375, 0.131], ["As", 0.1151, 0.625, 0.131], ["As", 0.385, 0.875, 0.131], ["As", 0.6151, 0.125, 0.131], ["As", 0.885, 0.375, 0.131], ["As", 0.6151, 0.625, 0.131], ["As", 0.885, 0.875, 0.131], ["Ga", 0.0076, 0.9927, 0.0903], ["In", 0.2531, 0.248, 0.0874], ["Ga", 0.9983, 0.5014, 0.0883], ["In", 0.2459, 0.7527, 0.0881], ["Ga", 0.4951, 0.0094, 0.0895], ["In", 0.7525, 0.2506, 0.0887], ["Ga", 0.5033, 0.4984, 0.0883], ["In", 0.7523, 0.747, 0.0878], ["As", 0.1108, 0.3721, 0.0461], ["As", 0.3962, 0.1359, 0.0421], ["As", 0.1144, 0.8769, 0.0422], ["As", 0.3867, 0.6287, 0.0474], ["As", 0.629, 0.3826, 0.0448], ["As", 0.8993, 0.1251, 0.0496], ["As", 0.6043, 0.8786, 0.0495], ["As", 0.8903, 0.6272, 0.0428], ["Ga", 0.0218, 0.228, 0.0033], ["In", 0.2807, 0.9822, 0.0063], ["Ga", 0.9759, 0.7737, 0.9996], ["In", 0.2533, 0.4956, 0.0094], ["Ga", 0.5078, 0.2749, 0.0], ["In", 0.7694, 0.9824, 0.0185], ["Ga", 0.4961, 0.7528, 0.0042], ["In", 0.7439, 0.5178, 0.9984], ["Si", 0.781, 0.7886, 0.7346], ["Si", 0.3999, 0.1079, 0.8474], ["Si", 0.5546, 0.8372, 0.7049], ["Si", 0.1463, 0.0041, 0.5753], ["Hf", 0.7252, 0.7786, 0.9438], ["O", 0.2784, 0.0073, 0.5839], ["O", 0.9021, 0.4119, 0.6694], ["O", 0.7642, 0.7183, 0.8283], ["O", 0.2687, 0.4988, 0.9482], ["Si", 0.0754, 0.9016, 0.8245], ["O", 0.1173, 0.094, 0.5403], ["O", 0.9355, 0.872, 0.8407], ["O", 0.5496, 0.0872, 0.4733], ["O", 0.6038, 0.2104, 0.5359], ["Hf", 0.9912, 0.8791, 0.906], ["O", 0.1142, 0.7947, 0.7981], ["O", 0.5891, 0.3103, 0.6049], ["O", 0.0519, 0.0133, 0.6907], ["Si", 0.8397, 0.25, 0.7629], ["Si", 0.9264, 0.3729, 0.939], ["O", 0.0618, 0.4036, 0.941], ["O", 0.2242, 0.8684, 0.6873], ["Si", 0.4768, 0.0517, 0.6715], ["O", 0.2417, 0.7045, 0.7384], ["O", 0.8175, 0.9172, 0.9124], ["Si", 0.0637, 0.1102, 0.6559], ["O", 0.0268, 0.0167, 0.9346], ["Si", 0.3223, 0.6156, 0.5413], ["O", 0.3317, 0.3144, 0.7017], ["Hf", 0.8687, 0.6084, 0.5551], ["O", 0.8804, 0.464, 0.5252], ["O", 0.8321, 0.8188, 0.6917], ["Hf", 0.8472, 0.3521, 0.8399], ["O", 0.3696, 0.9086, 0.4665], ["O", 0.4284, 0.7958, 0.7174], ["O", 0.9254, 0.2365, 0.8016], ["O", 0.5578, 0.1543, 0.6599], ["O", 0.8416, 0.7817, 0.5037], ["O", 0.1672, 0.56, 0.825], ["O", 0.062, 0.5944, 0.762], ["Si", 0.7019, 0.9634, 0.8896], ["Si", 0.3741, 0.5985, 0.6288], ["Si", 0.8592, 0.527, 0.6471], ["Si", 0.46, 0.6309, 0.8933], ["O", 0.9048, 0.3345, 0.8933], ["O", 0.3811, 0.9851, 0.8695], ["Si", 0.111, 0.7685, 0.5348], ["O", 0.5457, 0.3646, 0.6796], ["Si", 0.0204, 0.118, 0.5075], ["O", 0.681, 0.0003, 0.5303], ["O", 0.4362, 0.4958, 0.7263], ["Si", 0.3633, 0.3846, 0.5089], ["O", 0.7585, 0.1637, 0.4836], ["O", 0.249, 0.9913, 0.9437], ["O", 0.9023, 0.2497, 0.7212], ["Si", 0.27, 0.1927, 0.7014], ["O", 0.0619, 0.8273, 0.4939], ["Si", 0.4195, 0.4126, 0.6881], ["O", 0.3559, 0.6089, 0.864], ["Si", 0.4835, 0.4694, 0.7703], ["O", 0.4667, 0.1851, 0.882], ["O", 0.0771, 0.1093, 0.4621], ["Si", 0.5162, 0.2588, 0.568], ["O", 0.7227, 0.9355, 0.8429], ["O", 0.6356, 0.8374, 0.5858], ["O", 0.3651, 0.4748, 0.6502], ["O", 0.5754, 0.2402, 0.953], ["Si", 0.5444, 0.1459, 0.9194], ["O", 0.3963, 0.8577, 0.9839], ["O", 0.8316, 0.7434, 0.6138], ["O", 0.8403, 0.4737, 0.9518], ["O", 0.9361, 0.0072, 0.5128], ["O", 0.379, 0.4922, 0.8008], ["O", 0.9311, 0.6266, 0.6698], ["O", 0.4743, 0.9538, 0.5533], ["Si", 0.3943, 0.4361, 0.9458], ["Si", 0.6106, 0.2765, 0.6507], ["O", 0.6846, 0.6275, 0.5517], ["Si", 0.2925, 0.5151, 0.8365], ["O", 0.0457, 0.8064, 0.7273], ["O", 0.43, 0.4156, 0.9925], ["O", 0.6638, 0.0898, 0.9008], ["Si", 0.7166, 0.6338, 0.8644], ["O", 0.0866, 0.0287, 0.808], ["Hf", 0.4008, 0.9118, 0.9215], ["O", 0.5191, 0.3377, 0.7764], ["O", 0.6458, 0.8096, 0.74], ["O", 0.08, 0.0452, 0.6145], ["O", 0.7815, 0.6721, 0.9047], ["O", 0.4845, 0.0427, 0.9435], ["O", 0.7484, 0.511, 0.8463], ["Si", 0.1446, 0.0853, 0.9394], ["O", 0.9423, 0.4892, 0.8141], ["O", 0.8758, 0.372, 0.454], ["O", 0.3189, 0.6832, 0.6617], ["O", 0.2832, 0.1655, 0.8305], ["O", 0.4377, 0.1581, 0.5854], ["O", 0.3638, 0.0958, 0.6942], ["O", 0.6031, 0.7782, 0.6664], ["O", 0.2113, 0.1724, 0.7449], ["Si", 0.6, 0.899, 0.5462], ["O", 0.1167, 0.8725, 0.566], ["O", 0.7422, 0.2648, 0.6632], ["O", 0.6172, 0.6125, 0.4743], ["O", 0.7338, 0.1637, 0.7648], ["Hf", 0.1992, 0.3462, 0.9118], ["O", 0.6142, 0.8753, 0.9132], ["O", 0.9534, 0.1908, 0.6514], ["O", 0.0581, 0.4438, 0.4787], ["O", 0.2896, 0.498, 0.5202], ["O", 0.2986, 0.6081, 0.5884], ["Si", 0.948, 0.3773, 0.4968], ["O", 0.2809, 0.2818, 0.4965], ["Si", 0.8101, 0.8502, 0.8192], ["O", 0.4346, 0.3547, 0.5493], ["O", 0.7007, 0.2726, 0.8419], ["O", 0.8275, 0.8387, 0.989], ["Si", 0.1155, 0.7213, 0.7563], ["O", 0.5827, 0.6484, 0.8718], ["O", 0.1714, 0.1885, 0.6681], ["Si", 0.6478, 0.1142, 0.505], ["Si", 0.073, 0.4958, 0.7966], ["Hf", 0.7624, 0.5438, 0.7832], ["Hf", 0.6073, 0.215, 0.7985], ["O", 0.5467, 0.974, 0.7022], ["Si", 0.3058, 0.7618, 0.7001], ["Si", 0.932, 0.8814, 0.4912], ["O", 0.0209, 0.8244, 0.651], ["O", 0.9095, 0.2677, 0.9702], ["O", 0.7262, 0.558, 0.6477], ["O", 0.4292, 0.7429, 0.918], ["Si", 0.8737, 0.28, 0.6745], ["O", 0.1189, 0.3646, 0.7925], ["O", 0.7835, 0.378, 0.7732], ["O", 0.0228, 0.6748, 0.5498], ["O", 0.1589, 0.1832, 0.9071], ["O", 0.1229, 0.8871, 0.8699], ["O", 0.5016, 0.6233, 0.6168], ["Si", 0.5874, 0.6645, 0.5192], ["O", 0.1416, 0.1423, 0.9845], ["O", 0.5971, 0.5448, 0.7798], ["O", 0.9006, 0.9097, 0.4455], ["O", 0.8107, 0.6588, 0.7468], ["O", 0.6274, 0.6842, 0.98], ["O", 0.3526, 0.3108, 0.9334], ["O", 0.2374, 0.7161, 0.5233], ["O", 0.8291, 0.8658, 0.7729], ["O", 0.0122, 0.7658, 0.9475], ["O", 0.4558, 0.6414, 0.5312], ["Si", 0.0866, 0.8798, 0.6884], ["Hf", 0.652, 0.6964, 0.6192], ["Si", 0.9025, 0.7546, 0.6547], ["O", 0.445, 0.9808, 0.632], ["O", 0.4528, 0.4164, 0.4745], ["Si", 0.4115, 0.0241, 0.5876], ["O", 0.8982, 0.5185, 0.6012], ["O", 0.4803, 0.5173, 0.9219], ["O", 0.2645, 0.4051, 0.8638], ["Hf", 0.148, 0.1911, 0.7962], ["O", 0.5974, 0.8017, 0.5103], ["O", 0.9733, 0.2479, 0.5134], ["O", 0.4952, 0.0988, 0.8131]]}, "structure_after_r2scan": {"lattice_angstrom": [[11.782, 0.0, 0.0], [0.0, 11.782, 0.0], [0.0, 0.0, 33.714]], "sites_fractional": [["Ga", 0.9984, 0.0104, 0.4194], ["In", 0.2161, 0.2266, 0.4422], ["Ga", 0.9893, 0.4694, 0.4272], ["In", 0.2622, 0.7807, 0.4455], ["Ga", 0.4685, 0.9894, 0.4383], ["In", 0.7535, 0.2523, 0.432], ["Ga", 0.5171, 0.5117, 0.4384], ["In", 0.7371, 0.7519, 0.4487], ["As", 0.1212, 0.3607, 0.3884], ["As", 0.3759, 0.1325, 0.3951], ["As", 0.1251, 0.8696, 0.3905], ["As", 0.3827, 0.6328, 0.3996], ["As", 0.615, 0.3786, 0.3925], ["As", 0.8781, 0.1347, 0.383], ["As", 0.609, 0.8705, 0.3983], ["As", 0.8822, 0.631, 0.3987], ["Ga", 0.0018, 0.2514, 0.3447], ["In", 0.2556, 0.004, 0.3493], ["Ga", 0.998, 0.7476, 0.3509], ["In", 0.2561, 0.5043, 0.3517], ["Ga", 0.4958, 0.2506, 0.3508], ["In", 0.7409, 0.9899, 0.3504], ["Ga", 0.4994, 0.7495, 0.3521], ["In", 0.7549, 0.5045, 0.3512], ["As", 0.1151, 0.125, 0.3058], ["As", 0.385, 0.375, 0.3058], ["As", 0.1151, 0.625, 0.3058], ["As", 0.385, 0.875, 0.3058], ["As", 0.6151, 0.125, 0.3058], ["As", 0.885, 0.375, 0.3058], ["As", 0.6151, 0.625, 0.3058], ["As", 0.885, 0.875, 0.3058], ["Ga", 0.0, 0.0, 0.2621], ["In", 0.25, 0.25, 0.2621], ["Ga", 0.0, 0.5, 0.2621], ["In", 0.25, 0.75, 0.2621], ["Ga", 0.5, 0.0, 0.2621], ["In", 0.75, 0.25, 0.2621], ["Ga", 0.5, 0.5, 0.2621], ["In", 0.75, 0.75, 0.2621], ["As", 0.1151, 0.375, 0.2184], ["As", 0.385, 0.125, 0.2184], ["As", 0.1151, 0.875, 0.2184], ["As", 0.385, 0.625, 0.2184], ["As", 0.6151, 0.375, 0.2184], ["As", 0.885, 0.125, 0.2184], ["As", 0.6151, 0.875, 0.2184], ["As", 0.885, 0.625, 0.2184], ["Ga", 0.0, 0.25, 0.1747], ["In", 0.25, 0.0, 0.1747], ["Ga", 0.0, 0.75, 0.1747], ["In", 0.25, 0.5, 0.1747], ["Ga", 0.5, 0.25, 0.1747], ["In", 0.75, 0.0, 0.1747], ["Ga", 0.5, 0.75, 0.1747], ["In", 0.75, 0.5, 0.1747], ["As", 0.1151, 0.125, 0.131], ["As", 0.385, 0.375, 0.131], ["As", 0.1151, 0.625, 0.131], ["As", 0.385, 0.875, 0.131], ["As", 0.6151, 0.125, 0.131], ["As", 0.885, 0.375, 0.131], ["As", 0.6151, 0.625, 0.131], ["As", 0.885, 0.875, 0.131], ["Ga", 0.0078, 0.9918, 0.0887], ["In", 0.2533, 0.2473, 0.0861], ["Ga", 0.9987, 0.5011, 0.0868], ["In", 0.2449, 0.7529, 0.0869], ["Ga", 0.4956, 0.0088, 0.0882], ["In", 0.753, 0.2496, 0.0876], ["Ga", 0.5034, 0.497, 0.0874], ["In", 0.753, 0.7472, 0.087], ["As", 0.1093, 0.3697, 0.0433], ["As", 0.3963, 0.1338, 0.0393], ["As", 0.1122, 0.8744, 0.0389], ["As", 0.387, 0.6272, 0.0458], ["As", 0.6264, 0.3787, 0.0423], ["As", 0.8973, 0.1221, 0.0474], ["As", 0.6044, 0.8766, 0.0476], ["As", 0.8884, 0.6276, 0.0401], ["Ga", 0.0165, 0.2258, 0.9999], ["In", 0.2793, 0.9801, 0.0025], ["Ga", 0.9715, 0.7721, 0.994], ["In", 0.2563, 0.492, 0.007], ["Ga", 0.5091, 0.2703, 0.9951], ["In", 0.7664, 0.9818, 0.0138], ["Ga", 0.4945, 0.7525, 0.0018], ["In", 0.7425, 0.5137, 0.9961], ["Si", 0.7677, 0.7743, 0.7285], ["Si", 0.3912, 0.0993, 0.8432], ["Si", 0.5422, 0.8282, 0.6991], ["Si", 0.1441, 0.0013, 0.571], ["Hf", 0.7191, 0.7751, 0.939], ["O", 0.2765, 0.0097, 0.5775], ["O", 0.8944, 0.401, 0.6681], ["O", 0.7536, 0.7105, 0.8221], ["O", 0.2649, 0.4935, 0.9453], ["Si", 0.0651, 0.8937, 0.8172], ["O", 0.1122, 0.0908, 0.5363], ["O", 0.9258, 0.8649, 0.8328], ["O", 0.5447, 0.0787, 0.4716], ["O", 0.6138, 0.2124, 0.5287], ["Hf", 0.985, 0.8753, 0.8999], ["O", 0.1044, 0.7889, 0.7897], ["O", 0.5937, 0.301, 0.5994], ["O", 0.039, 0.0028, 0.6855], ["Si", 0.828, 0.2401, 0.7599], ["Si", 0.9196, 0.3697, 0.9359], ["O", 0.055, 0.3994, 0.9376], ["O", 0.2096, 0.8575, 0.6784], ["Si", 0.4718, 0.0453, 0.6668], ["O", 0.229, 0.6939, 0.7298], ["O", 0.8115, 0.9106, 0.9049], ["Si", 0.057, 0.1013, 0.6518], ["O", 0.0222, 0.0129, 0.9278], ["Si", 0.3185, 0.6096, 0.536], ["O", 0.3322, 0.2984, 0.6929], ["Hf", 0.8655, 0.6029, 0.5552], ["O", 0.8758, 0.4643, 0.5213], ["O", 0.8138, 0.8021, 0.6842], ["Hf", 0.8366, 0.3473, 0.8371], ["O", 0.355, 0.9127, 0.4612], ["O", 0.4122, 0.8031, 0.7122], ["O", 0.9122, 0.23, 0.7989], ["O", 0.5424, 0.1561, 0.6562], ["O", 0.8376, 0.7794, 0.4999], ["O", 0.1566, 0.5528, 0.8179], ["O", 0.0512, 0.584, 0.7552], ["Si", 0.6942, 0.9561, 0.8832], ["Si", 0.3686, 0.5907, 0.623], ["Si", 0.8567, 0.5136, 0.6437], ["Si", 0.4497, 0.6249, 0.8871], ["O", 0.896, 0.3319, 0.8901], ["O", 0.3718, 0.9778, 0.8655], ["Si", 0.1061, 0.7634, 0.5308], ["O", 0.5416, 0.3689, 0.6717], ["Si", 0.0147, 0.1151, 0.5041], ["O", 0.6768, 0.9938, 0.5286], ["O", 0.4228, 0.4848, 0.7211], ["Si", 0.3631, 0.3778, 0.5046], ["O", 0.7594, 0.1406, 0.4763], ["O", 0.2431, 0.9868, 0.9399], ["O", 0.8919, 0.2329, 0.7182], ["Si", 0.267, 0.1795, 0.6972], ["O", 0.0575, 0.8206, 0.4895], ["Si", 0.4121, 0.4049, 0.6821], ["O", 0.3442, 0.5973, 0.8587], ["Si", 0.4709, 0.4576, 0.7652], ["O", 0.4604, 0.1782, 0.8765], ["O", 0.0722, 0.1077, 0.4586], ["Si", 0.5238, 0.2541, 0.5614], ["O", 0.7125, 0.9279, 0.8362], ["O", 0.6327, 0.8248, 0.5823], ["O", 0.3534, 0.4685, 0.6448], ["O", 0.5721, 0.2356, 0.9471], ["Si", 0.5393, 0.14, 0.914], ["O", 0.3934, 0.8528, 0.9795], ["O", 0.8273, 0.724, 0.6067], ["O", 0.8343, 0.4721, 0.9481], ["O", 0.9326, 0.0027, 0.5086], ["O", 0.3661, 0.479, 0.7956], ["O", 0.9288, 0.6164, 0.6645], ["O", 0.469, 0.9388, 0.5489], ["Si", 0.3911, 0.4322, 0.9413], ["Si", 0.6056, 0.2724, 0.6462], ["O", 0.6797, 0.6176, 0.5479], ["Si", 0.2796, 0.5051, 0.8312], ["O", 0.0319, 0.7922, 0.7193], ["O", 0.4299, 0.4102, 0.9874], ["O", 0.6565, 0.0832, 0.8938], ["Si", 0.7041, 0.6281, 0.8587], ["O", 0.0767, 0.0214, 0.8007], ["Hf", 0.3949, 0.9059, 0.9175], ["O", 0.5073, 0.3257, 0.7699], ["O", 0.6324, 0.7945, 0.7334], ["O", 0.0752, 0.0377, 0.6101], ["O", 0.767, 0.6662, 0.8992], ["O", 0.4802, 0.0377, 0.9385], ["O", 0.7374, 0.5051, 0.8409], ["Si", 0.1391, 0.0813, 0.9354], ["O", 0.9314, 0.4802, 0.8081], ["O", 0.8741, 0.3706, 0.4507], ["O", 0.3229, 0.6818, 0.6551], ["O", 0.2748, 0.1572, 0.8259], ["O", 0.4445, 0.1501, 0.5753], ["O", 0.3575, 0.0781, 0.691], ["O", 0.5796, 0.7588, 0.6609], ["O", 0.2083, 0.1666, 0.7407], ["Si", 0.5972, 0.8897, 0.5433], ["O", 0.1191, 0.8686, 0.5608], ["O", 0.7359, 0.2538, 0.6592], ["O", 0.6149, 0.6068, 0.4703], ["O", 0.7216, 0.1539, 0.7618], ["Hf", 0.1931, 0.3425, 0.9088], ["O", 0.6074, 0.8688, 0.9074], ["O", 0.9486, 0.1845, 0.6473], ["O", 0.0568, 0.4393, 0.4761], ["O", 0.2885, 0.4912, 0.5153], ["O", 0.2913, 0.6075, 0.5828], ["Si", 0.9448, 0.3762, 0.4942], ["O", 0.2805, 0.2733, 0.4943], ["Si", 0.7993, 0.8419, 0.8127], ["O", 0.4429, 0.3522, 0.5431], ["O", 0.6894, 0.2702, 0.8373], ["O", 0.8245, 0.8386, 0.9829], ["Si", 0.104, 0.7108, 0.7492], ["O", 0.569, 0.6417, 0.8631], ["O", 0.168, 0.1741, 0.6639], ["Si", 0.6485, 0.1047, 0.5011], ["Si", 0.0615, 0.4867, 0.7905], ["Hf", 0.7496, 0.5328, 0.778], ["Hf", 0.5956, 0.207, 0.7952], ["O", 0.5507, 0.9644, 0.6935], ["Si", 0.2953, 0.7571, 0.6935], ["Si", 0.9279, 0.8776, 0.4872], ["O", 0.0054, 0.819, 0.6437], ["O", 0.9028, 0.2642, 0.9669], ["O", 0.7238, 0.5476, 0.643], ["O", 0.4181, 0.7381, 0.9106], ["Si", 0.8666, 0.2684, 0.6722], ["O", 0.1077, 0.3561, 0.7854], ["O", 0.7724, 0.369, 0.7671], ["O", 0.0197, 0.6696, 0.5464], ["O", 0.1557, 0.1796, 0.9031], ["O", 0.1133, 0.8784, 0.8622], ["O", 0.4958, 0.604, 0.6077], ["Si", 0.5846, 0.6577, 0.5154], ["O", 0.1345, 0.1386, 0.9801], ["O", 0.5846, 0.5335, 0.7737], ["O", 0.899, 0.9041, 0.4411], ["O", 0.7984, 0.6448, 0.7402], ["O", 0.6202, 0.6849, 0.9751], ["O", 0.3505, 0.3088, 0.9269], ["O", 0.232, 0.7091, 0.5155], ["O", 0.8159, 0.8541, 0.7658], ["O", 0.0063, 0.7632, 0.9416], ["O", 0.4502, 0.6385, 0.5245], ["Si", 0.0729, 0.8697, 0.6817], ["Hf", 0.642, 0.681, 0.6153], ["Si", 0.893, 0.7416, 0.6491], ["O", 0.4415, 0.9794, 0.6262], ["O", 0.442, 0.4081, 0.4667], ["Si", 0.4102, 0.0193, 0.5816], ["O", 0.8986, 0.5011, 0.5981], ["O", 0.4739, 0.5139, 0.9162], ["O", 0.2452, 0.3962, 0.8582], ["Hf", 0.1412, 0.1835, 0.7916], ["O", 0.5971, 0.7949, 0.5063], ["O", 0.9663, 0.2446, 0.5095], ["O", 0.4844, 0.0886, 0.8081]]}, "definitions": "The barrier for holes is the channel's valence edge less the insulator's, and that for electrons is the insulator's conduction edge less the channel's. By our own rule, the glass's valence edge passes over one filled level for every 20 anions, which in oxides usually puts it 0.2 to 0.7 eV under the highest, and with nitrogen can put it further. Its conduction edge passes over up to as many empty levels that are spread over fewer than ten atoms.", "run_times": ["r²SCAN and HSE06 on the channel's crystal in our DFT code (8 atoms): 279 s on 16 vCPUs (AMD EPYC).", "melt, quench and vibrations of the glass with PET-MAD, 6 runs (105 atoms): 878 to 936 s each on 4 vCPUs (Intel Xeon).", "r²SCAN relaxation of the glass in our DFT code, 6 runs (105 atoms): 92 to 231 s each on 16 vCPUs (AMD EPYC, Intel Xeon).", "levels of the glass in our DFT code, once with HSE06 and twice with dielectric-dependent PBE0, 6 runs (105 atoms): 227 to 608 s each on 16 vCPUs (AMD EPYC, Intel Xeon).", "melt and quench of the insulator on the channel with PET-MAD, 10 runs (250 atoms): 634 to 1,808 s each on 16 vCPUs (AMD EPYC, Intel Xeon).", "r²SCAN relaxation of the stack in our DFT code, 10 runs (250 atoms): 285 to 564 s each on 16 vCPUs (AMD EPYC, Intel Xeon)."]}